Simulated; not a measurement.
{"formula": "CaAgSbTe3", "space_group": "P2_1/m", "property": "Mössbauer parameters", "of": {"nucleus": "121Sb"}, "method": {"name": "r²SCAN+rVV10", "program": "dft", "known_error": "In our tests its isomer shifts missed 16 measured ones by 0.5 mm/s on average, and its quadrupole couplings missed 83 measured ones of various elements, three of them Sb's, by 10% in the median."}, "notes": ["The parameters are for atoms at rest. Velocities are for the γ ray of 37.13 keV. The coupling is eQVzz, for the ground level's tabulated quadrupole moment Q of −543 mb (Stone, IAEA, INDC(NDS)-0833, 2021).", "The isomer shift is against InSb, from the density at the nucleus by a straight line that is fitted to the measured shifts of 16 sites. In our tests that line put InSb itself at +0.47 mm/s, and not at zero. How well it ranks similar crystals hasn't been tested.", "Spin–orbit coupling is left out, which can move the gradients at and beside Sb and Te. In our tests it moved some heavy elements' by next to nothing, and Bi's in Bi₂Se₃ by over half.", "The remaining notes are on the crystal's structure and ground state.", "r²SCAN+rVV10 puts Cu's and Ag's filled d levels too high, so such a compound's gap is typically 0.6 to 1.1 eV too narrow, and can close.", "With spin–orbit coupling a gap in r²SCAN+rVV10 is usually too narrow, so it needn't be nearer the real one than the gap without."], "values": {"sites": {"Sb": {"isomer_shift_mm_per_s": -6.98, "quadrupole_coupling_mm_per_s": 2.79, "Vzz_1e21_V_per_m2": -6.37, "asymmetry": 0.39, "Vzz_axis": "towards a neighbouring Te"}}}, "structure": {"cell": {"a": 8.771, "b": 4.334, "c": 9.632, "beta": 102}, "sites": [["Ag", "2e", 0.0758, 0.25, 0.0797], ["Ca", "2e", 0.1802, 0.25, 0.7575], ["Sb", "2e", 0.6698, 0.25, 0.6532], ["Te", "2e", 0.0972, 0.25, 0.3831], ["Te", "2e", 0.5792, 0.25, 0.3379], ["Te", "2e", 0.7372, 0.25, 0.9901]], "relaxed_in": "r²SCAN+rVV10", "starting_structure": "a calculated one from the Alexandria database"}, "ground_state": {"method": "r²SCAN+rVV10", "program": "dft", "energy_above_hull_meV_per_atom": 73, "magnetic_order": "none"}, "notes_on_the_results": {"notes": ["By Löwdin's projections, Sb's valence shell holds 1.95 s and 2.65 p electrons, of which the p orbital along the axis of Vzz holds 0.92 electrons, and the two across it 0.87 each on average. These counts move charge from anions to cations, so they compare only between sites with like neighbours, and to about 0.03 electron. In our tests an imbalance of under 0.2 electron followed the gradient poorly. In a few test crystals an s electron was worth about −19 mm/s of shift, and a p electron +1."]}, "run_times": {"this_property": ["r²SCAN+rVV10 single point with electric field gradients (12 atoms, 120 k-points): 10 s on 16 vCPUs (AMD EPYC).", "r²SCAN+rVV10 single point (12 atoms, 120 k-points): 17 s on 16 vCPUs (AMD EPYC).", "Together these used 7.2 vCPU-minutes."]}}